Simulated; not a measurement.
{"formula": "Ni21InB20", "space_group": "Pm-3m", "property": "relaxed structure and formation energy", "method": {"name": "r²SCAN", "program": "dft", "known_error": "On alloys and other crystals with few anions or none in our tests, it missed measured formation enthalpies by 0.05 eV per atom and volumes by 1.5% on average. Its competing phases and elements may have used any of our builds. Put on one zero, their energies agreed within 0.13 meV per atom in nine of ten, but about one magnetic run in fifty ended in another state."}, "notes": ["A learned potential took the relaxation's first steps, and DFT finished it. No distortion of lower symmetry was looked for, except any that an order of spins or orbitals brings, so the crystal may be unstable against one.", "The hull is built from a list of measured and predicted phases of these elements, in the same method. Most of those were relaxed by a learned potential and then loosely by DFT, which in a few left the potential's cell as it was.", "In our tests the cohesive energies of 22 transition metals missed by 0.4 eV per atom on average, and a compound carries its elements' errors in proportion.", "The states at the Fermi level are averaged over about 0.1 eV.", "A label such as Ni1 counts that element's sites, in the structure's order.", "Our list of phases has no other structure of this formula, so none was compared."], "values": {"formation_energy_eV_per_atom": -0.243, "energy_above_hull_meV_per_atom": 5, "cohesive_energy_eV_per_atom": 5.57, "band_gap_eV": 0.0, "states_at_fermi_level_per_eV_per_atom": 0.4, "unenhanced_sommerfeld_coefficient_mJ_per_K2_per_mol_of_atoms": 0.94, "density_g_per_cm3": 7.21, "volume_Å3_per_atom": 8.57, "magnetic_order": "none", "dimensions_of_bonding": 3, "is_polar": false, "nearest_neighbours_Å": {"B–B": 1.75, "Ni–B": 2.0, "Ni–In": 2.92}, "neighbours": {"Ni1": "4 B at 2.00 Å and 8 Ni at 2.55 Å", "Ni2": "8 B (4 at 2.13 and 4 at 2.16 Å) and 8 Ni (4 at 2.68 and 4 at 2.69 Å)", "Ni3": "6 B (2 at 2.08 and 4 at 2.16 Å), 10 Ni at 2.55 to 2.99 Å and 1 In at 2.92 Å", "In": "12 Ni at 2.92 Å [cuboctahedron]", "B1": "3 B at 1.75 Å and 6 Ni (3 at 2.08 and 3 at 2.13 Å)", "B2": "2 B at 1.75 Å (114° apart) and 7 Ni (1 at 2.00 and 6 at 2.16 Å)"}, "lowest_mixture_of_other_formulas": [{"formula": "Ni4B3", "space_group": "Pnma", "share_of_atoms": 0.857, "formation_energy_eV_per_atom": -0.283, "structure_is_from": "the Materials Project"}, {"formula": "B", "share_of_atoms": 0.109}, {"formula": "Ni3In7", "space_group": "Im-3m", "share_of_atoms": 0.034, "formation_energy_eV_per_atom": -0.183, "structure_is_from": "the Materials Project"}], "energy_above_that_mixture_meV_per_atom": 5}, "measured": ["Measured at 293 K: a = 7.173 Å (Wagner et al., Dalton Transactions, 2017; COD 7044341). The relaxed volume is 2.5% smaller. In the measured cell, the relaxed fractional coordinates put every atom within 0.03 Å of its measured place.", "Measured: volume 8.76 Å³/atom (80 K, diffraction).", "Measured: volume 8.79 Å³/atom (293 K, diffraction)."], "structure": {"cell": {"a": 7.114}, "sites": [["Ni", "3c", 0, 0.5, 0.5], ["Ni", "6e", 0.2677, 0, 0], ["Ni", "12j", 0.5, 0.2102, 0.2102], ["In", "1b", 0.5, 0.5, 0.5], ["B", "8g", 0.2072, 0.2072, 0.2072], ["B", "12i", 0, 0.3017, 0.3017]], "relaxed_in": "r²SCAN", "before_relaxation": {"source": "a measured one from the Crystallography Open Database", "space_group": "Pm-3m", "cell": {"a": 7.173}, "sites": [["Ni", "3c", 0, 0.5, 0.5], ["Ni", "6e", 0.2692, 0, 0], ["Ni", "12j", 0.5, 0.2124, 0.2124], ["In", "1b", 0.5, 0.5, 0.5], ["B", "8g", 0.2079, 0.2079, 0.2079], ["B", "12i", 0, 0.3008, 0.3008]]}}, "notes_on_the_results": {"notes": ["The formation energy is relative to ferromagnetic fcc Ni, tetragonal In and α-rhombohedral B.", "The relaxed crystal is itself among the listed phases, and the Materials Project or the COD lists a sample in its space group.", "No lower state came from starting with parallel or opposed spins."]}, "run_times": {"relaxation_and_ground_state": ["The learned potential PET-OMat, first guess at the structure, which DFT may not use (42 atoms): 14 s on 4 vCPUs (Intel Xeon).", "r²SCAN single point, 13 runs (42 atoms): from 16 s (128 k-points, light settings) to 71 s (5×5×5 k-mesh, spin-polarised, light settings) on 4 vCPUs, summing to 7.3 min.", "r²SCAN single point, 2 runs (spin-polarised, light settings): 5 s (84 atoms, 64 k-points) and 6 s (42 atoms, 5×5×5 k-mesh) on one H100 GPU.", "r²SCAN relaxation (42 atoms, 108 k-points, 4 steps): 62 s on 4 vCPUs (Intel Xeon Platinum 8124M).", "r²SCAN single point with band energies (42 atoms, 128 k-points, bands at 51 k-points): 93 s on 4 vCPUs (Intel Xeon Platinum 8488C).", "Together these used 41 vCPU-minutes and 11 s of an H100."]}}